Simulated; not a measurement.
{"formula": "Au4GaBi", "space_group": "C2/m", "property": "Bader charges", "method": {"name": "r²SCAN, with Bader's analysis of the density", "program": "our DFT code", "known_error": "In our tests on over 100 crystals, our DFT code's and VASP's mean charges of an element differed by 0.01 e in the median, and by about 0.3 e at most, in perchlorates, where our DFT code's match a calculation with all the electrons."}, "notes": ["Sites are numbered by element in the order of the structure's list, and are given only where an element's atoms differ by 0.05 e or more.", "A Bader charge is not an oxidation state: in a salt it's usually smaller, and in an alloy it also counts how the atoms share the space.", "Our own script averages the atoms' charges, and gives any maximum of the density on a bond between two like atoms of a non-metal or metalloid to those atoms.", "Electrons between the atoms, as in an electride, count as an atom's unless the density has a maximum there.", "The values leave out spin–orbit coupling."], "values": {"mean_charges_e": {"Au": -0.35, "Ga": 0.74, "Bi": 0.65}, "charges_of_unlike_sites_e": {"Au1": -0.41, "Au2": -0.43, "Au3": -0.28}, "mean_basin_volumes_Å3": {"Au": 22.3, "Ga": 12.4, "Bi": 26.2}}, "structure": {"cell": {"a": 14.163, "b": 5.616, "c": 6.454, "beta": 95.93}, "sites": [["Au", "4g", 0, 0.2392, 0], ["Au", "4i", 0.2665, 0, 0.287], ["Au", "8j", 0.1091, 0.2454, 0.3971], ["Ga", "4i", 0.4485, 0, 0.2933], ["Bi", "4i", 0.1773, 0, 0.863]], "relaxed_in": "r²SCAN", "starting_structure": "a calculated one from the Alexandria database"}, "ground_state": {"method": "r²SCAN", "program": "our DFT code", "energy_above_hull_meV_per_atom": 76, "magnetic_order": "none"}, "run_times": {"this_property": ["Our DFT code, r²SCAN single point with Bader charges (12 atoms, 360 k-points): 39 s on 16 vCPUs (Intel Xeon)."]}}